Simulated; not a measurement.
{"what": "The least recoil energy that knocks Ru off a surface, as in sputtering and in the ion step of plasma atomic layer etching", "surface": "Ru(0001), with a quarter layer of O in hcp hollows (2×2)", "kick": "It's given to the Ru atom, along the outward normal.", "series": "Other records change the material, its ending, the modifier, its coverage, the kicked atoms or the angle.", "method": "Born–Oppenheimer molecular dynamics in plane-wave PAW DFT, with r²SCAN in VASP, a cutoff of 400 eV and no dipole correction. It has a shifted 2×2 mesh, Gaussian smearing of 0.2 eV, whose free energy it follows, and the PAW files O and Ru.", "search": "The kicked atoms are given one common velocity, and the rest start still, at 0 K. Velocity Verlet moves them on VASP's forces, with no thermostat and a time step that keeps each move under about 0.1 Å. As bonds stretch, the electrons are solved again from spin-polarised starts, and a lower state is taken. A trial near the threshold then goes back to about where that state became the lower. The energy that it still gains is added to the outward motion of the kicked atoms and their ligands. A trial ends once the leading atom has turned back, or has come clear, with whatever it carries, by 2.5 Å more than the covalent radii's sum and at least 4 Å, or by 0.8 Å less once it's over the whole slab and pulled by under 0.2 eV/Å. One that does neither in 1.6 ps or 700 steps, or that nears the slab's next image, counts as not leaving. One that is clear counts as leaving if it has energy to spare. That is its kinetic energy along the normal, less the binding that remains and the numerical drift of the total energy, of which a hot molecule, or one with atoms that weren't kicked, is charged only its rise's share. The binding comes from the slab and the fragment calculated apart, each neutral and as it stands. Kicks are tried until one that takes it off and one that doesn't lie within 6%. That assumes that a stronger kick never does less, which can fail where the atom runs into others or can take them with it. Where that seemed likely, a weaker kick was tried too.", "limits": "This is one site and one direction, and counts only the first flight. What leaves is taken to be neutral, and the electrons stay in their lowest state that was found. Their total spin is free to change, which a real flight may be too quick for, and would then cost more. There are no vibrations, which would spread the threshold, and no spin–orbit coupling, which would lower it for a heavy open-shell atom. It isn't the ion energy at which sputtering begins, since an ion passes on only part of its energy, and that has to be turned outwards.", "check_against_measurements": "Three thresholds in r²SCAN were checked against electron-beam damage. A threshold's largest part is the energy to free an atom, which was checked by 24 elements' cohesive energies, without zero-point or spin–orbit terms. In r²SCAN those are a mean of 0.36 eV (6%) off, and the differences between elements 0.51 eV (25%), of which 94% have the right sign. The three thresholds meet the marks that were set beforehand, but those differences miss theirs, of 20%, so a comparison between elemental solids is rough. Ru's own cohesive energy is 6.36 eV, 5.7% under the measured one (Kittel, 2005). Its bonds to other elements weren't checked.", "slab": "Ru₆₄O₄, over 101 Å². The slab was cut from the bulk crystal, with 4 atomic layers. The lowest 2 are held at the bulk's places. Its lattice is r²SCAN+rVV10's, from our DFT code. Its free atoms were relaxed in r²SCAN in VASP, to a largest force of 0.04 eV/Å.", "threshold_in_r²SCAN": {"eV": 7.7, "between_eV": [7.685, 8.108], "found": "where the spare energy vanishes, by interpolation", "the_Ru_leaves_just_above_it_as": "Ru", "ratio_to_the_frozen_removal_energy": 1.03}, "the_kicked_atoms": {"about": "In r²SCAN, before the kick. Bonds are judged by distance, up to 1.25 times the covalent radii's sum, but none is counted between a compound's cations, and only one for an H on a non-metal. Bader's charges scatter by about 0.1 e between like atoms.", "kicked_mass_Da": 101.1, "depth_of_the_Ru_under_the_highest_atom_Å": 1.23, "bonds_to_the_rest_Å": {"Ru–Ru": [2.55, 2.55, 2.55, 2.7, 2.7, 2.7, 2.7, 2.7, 2.7]}, "Bader_charges_e": {"the_kicked_Ru": 0.0, "mean_of_the_atoms_that_hold_it": {"Ru": 0.16}}}, "frozen_removal_energy": {"about": "The energy to take the kicked atoms far away with every atom frozen, theirs and the slab's, as single points on the r²SCAN structure. The slab and the free atoms are each neutral, and each the lowest that a few starting spins led to. The other methods start from r²SCAN's electronic states, and only rVV10 has long-range dispersion. Nothing relaxes, so it's more than a desorption energy.", "eV": {"r²SCAN": 7.44, "r²SCAN+rVV10": 7.87, "PBEsol": 9.14, "RPBE": 6.84}, "the_methods": "agree that it costs energy", "spread_eV": 2.3, "spread_%_of_r²SCAN's": 30.9, "moments_in_r²SCAN_μB": {"free Ru": 4, "the slab that is left": 0.0}}, "trials_in_r²SCAN": [{"kick_eV": 7.685, "outcome": "Ru comes clear, but would fall back", "after_fs": 267, "steps_calculated": 95, "highest_rise_Å": 4.28, "kinetic_energy_along_the_normal_eV": 0.19, "binding_that_remains_eV": 0.24, "spare_eV": -0.01, "gained_by_changes_of_spin_state_eV": 0.03, "drift_of_the_total_energy_%_of_the_kick": -0.5}, {"kick_eV": 8.108, "outcome": "Ru leaves", "after_fs": 206, "steps_calculated": 75, "highest_rise_Å": 4.29, "kinetic_energy_along_the_normal_eV": 0.68, "binding_that_remains_eV": 0.24, "spare_eV": 0.4, "gained_by_changes_of_spin_state_eV": 0.03, "drift_of_the_total_energy_%_of_the_kick": 0.5}, {"kick_eV": 10.72, "outcome": "Ru leaves", "after_fs": 136, "steps_calculated": 52, "highest_rise_Å": 4.39, "kinetic_energy_along_the_normal_eV": 3.25, "binding_that_remains_eV": 0.22, "spare_eV": 3.0, "gained_by_changes_of_spin_state_eV": 0.29, "drift_of_the_total_energy_%_of_the_kick": 0.2}], "the_slowest_flight_that_left": {"about": "In r²SCAN, after the kick of 8.108 eV. The rise, the kinetic energy and the pull are along the normal, for the centre of mass of the kicked atoms with any ligands that hung on them, less any that have broken away. Their moment is that within the PAW spheres, which hold only part of it.", "columns": ["fs", "rise_Å", "kinetic_energy_eV", "the_cell's_potential_energy_eV", "pull_back_eV_per_Å", "moment_μB"], "rows": [[14.69, 0.56, 7.0, 1.1, 2.04, 1.84], [27.32, 1.01, 6.11, 1.96, 2.15, 2.35], [43.9, 1.54, 4.77, 3.22, 2.72, 2.65], [61.88, 2.04, 3.41, 4.57, 2.58, 2.78], [82.88, 2.53, 2.28, 5.81, 2.07, 2.93], [109.87, 3.03, 1.42, 6.6, 1.33, 3.07], [142.87, 3.52, 0.95, 6.96, 0.63, 3.27], [181.87, 4.01, 0.75, 7.17, 0.28, 3.35]], "hardest_pull_eV_per_Å": 2.9, "at_a_rise_of_Å": 1.63, "as_Ru_comes_clear": {"angle_from_the_normal_deg": 2, "kinetic_energy_of_its_sideways_motion_eV": 0.0, "kinetic_energy_of_the_slab_eV": 0.2, "largest_move_of_an_atom_of_the_slab_Å": 0.08}}, "least_energy_of_a_particle_that_could_give_the_kick": {"about": "By the kinematics of one elastic head-on collision, from the r²SCAN threshold. They hold only for one direct hit from behind the atom, as by an electron that has crossed a thin foil, and aren't thresholds for a plasma's ions.", "an_ion_eV": {"He": 52.5, "Ne": 13.9, "Ar": 9.48, "Kr": 7.77, "Xe": 7.83}, "an_electron_keV": 279.0}, "tests_of_the_method": {"The frozen removal energy in r²SCAN on a shifted 3×3 mesh": {"eV": 7.43, "difference_eV": -0.01, "difference_%": -0.2}}, "structure": {"about": "In Å, with atoms counted from 0.", "cell": [[10.788, 0.0, 0.0], [-5.394, 9.343, 0.0], [0.0, 0.0, 21.5]], "symbols": ["Ru", "Ru", "Ru", "Ru", "Ru", "Ru", "Ru", "Ru", "Ru", "Ru", "Ru", "Ru", "Ru", "Ru", "Ru", "Ru", "Ru", "Ru", "Ru", "Ru", "Ru", "Ru", "Ru", "Ru", "Ru", "Ru", "Ru", "Ru", "Ru", "Ru", "Ru", "Ru", "Ru", "Ru", "Ru", "Ru", "Ru", "Ru", "Ru", "Ru", "Ru", "Ru", "Ru", "Ru", "Ru", "Ru", "Ru", "Ru", "Ru", "Ru", "Ru", "Ru", "Ru", "Ru", "Ru", "Ru", "Ru", "Ru", "Ru", "Ru", "Ru", "Ru", "Ru", "Ru", "O", "O", "O", "O"], "positions": [[0.0, 1.557, 2.0], [-1.348, 3.893, 2.0], [-2.697, 6.228, 2.0], [-4.045, 8.564, 2.0], [2.697, 1.557, 2.0], [1.348, 3.893, 2.0], [0.0, 6.228, 2.0], [-1.348, 8.564, 2.0], [5.394, 1.557, 2.0], [4.045, 3.893, 2.0], [2.697, 6.228, 2.0], [1.348, 8.564, 2.0], [8.091, 1.557, 2.0], [6.743, 3.893, 2.0], [5.394, 6.228, 2.0], [4.045, 8.564, 2.0], [1.348, 0.779, 4.126], [0.0, 3.114, 4.126], [-1.348, 5.45, 4.126], [-2.697, 7.786, 4.126], [4.045, 0.779, 4.126], [2.697, 3.114, 4.126], [1.348, 5.45, 4.126], [0.0, 7.786, 4.126], [6.743, 0.779, 4.126], [5.394, 3.114, 4.126], [4.045, 5.45, 4.126], [2.697, 7.786, 4.126], [9.44, 0.779, 4.126], [8.091, 3.114, 4.126], [6.743, 5.45, 4.126], [5.394, 7.786, 4.126], [0.005, 1.555, 6.218], [-1.323, 3.903, 6.282], [-2.692, 6.226, 6.218], [-4.02, 8.574, 6.283], [2.699, 1.53, 6.282], [1.318, 3.908, 6.279], [0.002, 6.202, 6.282], [-1.379, 8.579, 6.279], [5.399, 1.555, 6.218], [4.071, 3.903, 6.282], [2.702, 6.226, 6.218], [1.374, 8.574, 6.282], [8.093, 1.53, 6.282], [6.712, 3.908, 6.279], [5.396, 6.201, 6.282], [4.015, 8.579, 6.279], [1.43, 0.732, 8.375], [-0.006, 3.208, 8.375], [-1.267, 5.403, 8.375], [-2.703, 7.879, 8.375], [3.96, 0.736, 8.374], [2.691, 3.119, 8.278], [1.263, 5.407, 8.374], [-0.006, 7.79, 8.278], [6.824, 0.732, 8.375], [5.388, 3.208, 8.375], [4.127, 5.403, 8.375], [2.691, 7.88, 8.375], [9.354, 0.736, 8.374], [8.085, 3.119, 8.278], [6.657, 5.408, 8.374], [5.388, 7.79, 8.278], [-0.002, 1.558, 9.512], [-2.698, 6.229, 9.512], [5.392, 1.558, 9.512], [2.695, 6.229, 9.512]], "held_atoms": [0, 1, 2, 3, 4, 5, 6, 7, 8, 9, 10, 11, 12, 13, 14, 15, 16, 17, 18, 19, 20, 21, 22, 23, 24, 25, 26, 27, 28, 29, 30, 31], "kicked_atoms": [53], "direction_of_the_kick": [0, 0, 1], "moves_of_over_0.2_Å_by_the_end_of_the_trial_at_8.108_eV": {"Ru 53": [0.04, -0.02, 4.29]}}, "run_times": ["r²SCAN relaxation in VASP (68 atoms): 1,602 s on 32 vCPUs (AMD EPYC).", "single point in VASP (r²SCAN), 7 runs (67 to 68 atoms): 362 to 1,793 s each on 32 vCPUs (AMD EPYC, Intel Xeon).", "single points of a free atom or molecule in VASP, in several spin states (r²SCAN) (1 atoms): 631 s on 16 vCPUs (AMD EPYC).", "a leg of a r²SCAN trajectory in VASP, 17 runs (68 atoms): 2,416 to 9,083 s each on 32 vCPUs (AMD EPYC, Intel Xeon).", "single points in VASP (r²SCAN, r²SCAN+rVV10, PBEsol, RPBE), 2 runs (67 to 68 atoms): 529 to 988 s each on 32 vCPUs (AMD EPYC, Intel Xeon).", "single points of a free atom or molecule in VASP, in several spin states (r²SCAN, r²SCAN+rVV10, PBEsol, RPBE) (1 atoms): 620 s on 16 vCPUs (AMD EPYC).", "r²SCAN single point in VASP, with Bader's charges by critic2 (68 atoms): 306 s on 32 vCPUs (AMD EPYC)."]}